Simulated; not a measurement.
{"formula": "K3CaHP2O8", "space_group": "C2/m", "property": "lattice thermal conductivity", "of": {"temperature_K": 300}, "method": {"name": "harmonic phonons by finite displacements in r²SCAN", "program": "Our DFT code for the forces and phonopy 4.13 for the interpolation, with our own scripts for the force constants and sums", "known_error": "In our tests of r²SCAN, 11 of 136 crystals with a measured structure had an imaginary mode, and in 7 crystals whose lowest mode was at 20i to 73i cm⁻¹, VASP's lay within 9 cm⁻¹ of it."}, "notes": ["The remaining notes are on the crystal's structure and ground state.", "The gap in r²SCAN is typically 20 to 30% too narrow, by our tests."], "caution": "Some of these results are doubtful; see the notes after them.", "structure": {"cell": {"a": 9.881, "b": 5.725, "c": 7.398, "beta": 94.57}, "sites": [["K", "2a", 0, 0, 0], ["K", "4i", 0.331, 0, 0.3125], ["Ca", "2c", 0, 0, 0.5], ["H", "2b", 0, 0.5, 0], ["P", "4i", 0.3396, 0, 0.7529], ["O", "4i", 0.1847, 0, 0.7204], ["O", "4i", 0.3789, 0, 0.9627], ["O", "8j", 0.099, 0.2801, 0.3281]], "relaxed_in": "r²SCAN", "starting_structure": "a calculated one from the Materials Project"}, "values": {"conductivity_W_per_m_K": null}, "ground_state": {"method": "r²SCAN", "program": "our DFT code", "energy_above_hull_meV_per_atom": 0, "magnetic_order": "none"}, "notes_on_the_results": {"notes": ["No conductivity was calculated, since the Boltzmann equation needs every phonon to be real.", "There are imaginary modes at 6 of the 6 wavevectors that were calculated. The lowest calculated mode is 576i cm⁻¹ at Γ. It has 69% of its kinetic energy on H, 17% on P and 12% on O. H moves furthest. So the crystal would distort at 0 K, unless zero-point motion prevents it. Heat can make such a structure stable, which harmonic phonons can't show."]}, "run_times": {"this_property": ["Our DFT code, r²SCAN single point, 35 runs (15 atoms, 4×4×4 k-mesh): 13 to 23 s each on 4 vCPUs, summing to 11 min.", "Our DFT code, r²SCAN single point, 95 runs (30 atoms, 32 k-points): 6 to 17 s each on 16 vCPUs (AMD EPYC), summing to 17 min.", "Our DFT code, r²SCAN DFPT permittivity and Born charges with their ground state (15 atoms, 48 k-points, further k-points of its own for the field's response): 10 s on 16 vCPUs (AMD EPYC).", "phonopy, phonon spectrum and thermal properties from given force constants (15 atoms): 6 s on 4 vCPUs (AMD EPYC).", "phonopy, phonon density of states from given force constants (15 atoms): 4 s on 4 vCPUs (AMD EPYC).", "Together these used 5.4 vCPU-hours."]}}